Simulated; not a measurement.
{"formula": "LaMnO4", "space_group": "I4_1/amd", "property": "relaxed structure and formation energy", "method": {"name": "r²SCAN+U (U = 1.7 eV on Mn)", "program": "dft", "known_error": "On oxides and halides with a U in our tests, it missed measured formation enthalpies by 0.03 eV per atom and volumes by 1% on average. Its competing phases and elements may have used any of our builds. Put on one zero, their energies agreed within 0.13 meV per atom in nine of ten, but about one magnetic run in fifty ended in another state."}, "notes": ["A learned potential took the relaxation's first steps, and DFT finished it. No distortion of lower symmetry was looked for, except any that an order of spins or orbitals brings, so the crystal may be unstable against one.", "The hull is built from a list of measured and predicted phases of these elements, in the same method. Most of those were relaxed by a learned potential and then loosely by DFT, which in a few left the potential's cell as it was.", "The energies of the metals with a U, and of O₂, F₂ and Cl₂, each have a shift that is fitted to measured formation enthalpies.", "The formation energy is relative to double hcp La, Mn's fitted energy and O₂'s fitted energy.", "In our tests on oxides, the gap in r²SCAN with a U missed measured ones by 0.5 eV on average, and was about as often too wide as too narrow.", "r²SCAN+U can choose the wrong magnetic order, or give one to a crystal that really has none."], "caution": "Some of these results are doubtful; see the notes after them.", "values": {"formation_energy_eV_per_atom": -2.519, "energy_above_hull_meV_per_atom": 77, "band_gap_eV": 1.72, "gap_is_direct": false, "least_direct_gap_eV": 1.82, "density_g_per_cm3": 4.78, "volume_Å3_per_atom": 14.92, "magnetic_order": "antiferromagnetic", "kind_of_order_is_decided_in_this_method": true, "net_moment_μB_per_formula_unit": 0.0, "dimensions_of_bonding": 3, "is_polar": false, "nearest_neighbours_Å": {"Mn–O": 1.69, "La–O": 2.47}, "neighbours": {"La": "8 O (4 at 2.47 and 4 at 2.53 Å) [distorted LaO₈ triangular dodecahedron]", "Mn": "4 O at 1.69 Å [MnO₄ tetrahedron, angles 101 to 114°]", "O": "1 Mn at 1.69 Å and 2 La at 2.47 and 2.53 Å"}, "shortest_distances_of_other_pairs_Å": {"La–Mn": 3.24}, "lowest_mixture_of_other_formulas": [{"formula": "La4Mn3O12", "space_group": "C2/m", "share_of_atoms": 0.528, "formation_energy_eV_per_atom": -2.978, "structure_is_from": "our own calculations"}, {"formula": "La4Mn6O19", "space_group": "I23", "share_of_atoms": 0.403, "formation_energy_eV_per_atom": -2.544, "structure_is_by_analogy": true}, {"formula": "O2", "share_of_atoms": 0.069}], "energy_above_that_mixture_meV_per_atom": 77}, "structure": {"origin_choice": 2, "cell": {"a": 7.43, "c": 6.487}, "sites": [["La", "4a", 0, 0.75, 0.125], ["Mn", "4b", 0, 0.25, 0.375], ["O", "16h", 0, 0.0747, 0.2089]], "relaxed_in": "r²SCAN+U (U = 1.7 eV on Mn)", "before_relaxation": {"source": "a guess, made by putting other elements into another crystal's structure, and relaxing or resizing it with learned potentials", "space_group": "I4_1/amd", "origin_choice": 2, "cell": {"a": 7.444, "c": 6.461}, "sites": [["La", "4a", 0, 0.75, 0.125], ["Mn", "4b", 0, 0.25, 0.375], ["O", "16h", 0, 0.074, 0.209]]}}, "notes_on_the_results": {"notes": ["Through its 8 O, La shares edges with 4 La and 2 Mn, and corners with 4 Mn. Through its 4 O, Mn shares edges with 2 La, and corners with 4 La.", "Another structure of this formula, one built by analogy with a form of LaCrO₄, in space group P2_1/c, lies 16 meV per atom below the crystal. That structure has a formation energy of −2.535 eV per atom and 13.7 Å³ per atom, and is listed with 24 atoms in its primitive cell. On its own mesh of k-points, that structure's gap is 1.6 eV in r²SCAN+U (a full calculation may find another magnetic order, and a gap that differs by about 1 eV).", "The relaxed crystal is itself among the listed phases, one built by analogy with a form of LaVO₄.", "Occupations of the d shells' natural orbitals, out of 1 for each spin, with U = 1.7 eV on Mn: Mn, majority 0.99 × 2, 0.48 × 3 and minority 0.39 × 2, 0.37, 0.26 × 2.", "The electrons with a U may settle in several states, and this is the lowest that a search found in this cell.", "The band gap is indirect, from the zone-boundary point k = (0.5, 0.5, 0.5) to a point near k = (0, 0, 0.59). The least direct gap lies at a point near k = (0.32, 0.32, 0.52). Here k is in the reciprocal axes of the conventional cell."]}, "run_times": {"relaxation_and_ground_state": ["The learned potential PET-OMat, first guess at the structure, which DFT may not use (12 atoms): 10 s on 4 vCPUs (AMD EPYC).", "r²SCAN+U single point, 11 runs: from 6 s (12 atoms, 45 k-points, light settings) to 31 s (12 atoms, 6×6×6 k-mesh, spin-polarised) on 4 vCPUs (AMD EPYC), summing to 2.3 min.", "r²SCAN+U single point, 3 runs (24 atoms, 32 k-points, spin-polarised, light settings): 8 to 10 s each on 16 vCPUs (AMD EPYC), summing to 27 s.", "r²SCAN+U search for the lowest filling of the orbitals, 2 runs (12 atoms, 3×3×3 k-mesh, spin-polarised, light settings): 11 to 20 s each on 4 vCPUs (AMD EPYC).", "r²SCAN+U relaxation (12 atoms, 45 k-points, spin-polarised, 6 steps): 17 s on 4 vCPUs (AMD EPYC).", "r²SCAN+U single point with band energies, 2 runs (12 atoms, 6×6×6 k-mesh, spin-polarised): 14 s (bands at 37 k-points) and 16 s (bands at 62 k-points) on 16 vCPUs (AMD EPYC).", "r²SCAN+U single point with band energies (12 atoms, 6×6×6 k-mesh, bands at 17 k-points, spin-polarised): 32 s on 4 vCPUs (AMD EPYC).", "Together these used 30 vCPU-minutes."]}}